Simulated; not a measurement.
{"formula": "Cm4SiS3", "space_group": "I4/mmm", "property": "relaxed structure and formation energy", "method": {"name": "r²SCAN", "program": "dft", "known_error": "On compounds of Pa to Cm in our tests, with or without rVV10, it missed over 50 measured formation enthalpies by 0.07 to 0.08 eV per atom and 147 volumes by 2.2% on average."}, "notes": ["DFT took every step of the relaxation. No distortion of lower symmetry was looked for, except any that an order of spins or orbitals brings, so the crystal may be unstable against one.", "The values with spin–orbit coupling rest on a further run, with no atom moved and the spins started along c. All the others leave it out. With Pa to Cm we haven't tested the coupling's effect on the formation energy against measurement, and it can differ much between functionals and between programs.", "The hull is built from a list of measured and predicted phases of these elements, in the same method. Most of those were relaxed by a learned potential and then loosely by DFT, which in a few left the potential's cell as it was.", "In our tests the cohesive energies of Th to Cm missed by up to 1 eV per atom.", "The density takes Cm's mass number as 247.", "The states at the Fermi level are averaged over about 0.1 eV.", "A label such as Cm1 counts that element's sites, in the structure's order.", "Our list of phases has no other structure of this formula, so none was compared.", "Nearly all the compounds of Cm from which the hull is built are copies of like elements' compounds, so a missing competing phase is likelier than usual.", "Curium has no stable isotope, so this crystal is radioactive.", "r²SCAN can choose the wrong magnetic order in a metal."], "caution": "Some of these results are doubtful; see the notes after them.", "values": {"formation_energy_eV_per_atom": -1.828, "energy_above_hull_meV_per_atom": 0, "cohesive_energy_eV_per_atom": 5.41, "band_gap_eV": 0.0, "states_at_fermi_level_per_eV_per_atom": 0.38, "unenhanced_sommerfeld_coefficient_mJ_per_K2_per_mol_of_atoms": 0.88, "density_g_per_cm3": 9.85, "volume_Å3_per_atom": 23.44, "magnetic_order": "antiferromagnetic", "kind_of_order_is_decided_in_this_method": true, "net_moment_μB_per_formula_unit": 0.0, "formation_energy_with_spin_orbit_eV_per_atom": -1.809, "band_gap_with_spin_orbit_eV": 0.0, "states_at_fermi_level_with_spin_orbit_per_eV_per_atom": 0.37, "dimensions_of_bonding": 3, "is_polar": false, "nearest_neighbours_Å": {"Cm–Si": 2.85, "Cm–S": 2.86}, "neighbours": {"Cm1": "2 Si at 2.86 Å and 4 S (2 at 2.86 and 2 at 2.87 Å)", "Cm2": "1 Si at 2.85 Å and 5 S (4 at 2.86 and 1 at 2.88 Å)", "Si": "6 Cm (2 at 2.85 and 4 at 2.86 Å) [octahedron]", "S1": "6 Cm (4 at 2.86 and 2 at 2.88 Å)", "S2": "6 Cm (4 at 2.86 and 2 at 2.87 Å)"}, "lowest_mixture_of_other_formulas": [{"formula": "Cm5SiS4", "space_group": "I4/m", "share_of_atoms": 0.625, "formation_energy_eV_per_atom": -1.892, "structure_is_by_analogy": true}, {"formula": "Cm3SiS2", "space_group": "Immm", "share_of_atoms": 0.375, "formation_energy_eV_per_atom": -1.699, "structure_is_by_analogy": true}], "energy_above_that_mixture_meV_per_atom": -9}, "structure": {"cell": {"a": 5.717, "c": 11.474}, "sites": [["Cm", "4c", 0, 0.5, 0], ["Cm", "4e", 0, 0, 0.2486], ["Si", "2a", 0, 0, 0], ["S", "2b", 0, 0, 0.5], ["S", "4d", 0, 0.5, 0.25]], "relaxed_in": "r²SCAN", "before_relaxation": {"source": "a guess, made by putting other elements into another crystal's structure, with its cell estimated from like compounds, by learned potentials and a fit to DFT's volumes", "space_group": "I4/mmm", "cell": {"a": 5.726, "c": 11.465}, "sites": [["Cm", "4c", 0, 0.5, 0], ["Cm", "4e", 0, 0, 0.2481], ["Si", "2a", 0, 0, 0], ["S", "2b", 0, 0, 0.5], ["S", "4d", 0, 0.5, 0.25]]}}, "notes_on_the_results": {"notes": ["Through its 4 S, Cm1 shares edges with 4 Cm, and corners with 12 Cm (Cm–S–Cm 90 to 180°). Through its 5 S, Cm2 shares edges with 8 Cm, and corners with 9 Cm (Cm–S–Cm 90 to 180°). That count leaves out Si.", "The formation energy is relative to antiferromagnetic distorted double hcp Cm, diamond Si and orthorhombic S₈.", "The relaxed crystal is itself among the listed phases, one built by analogy with a form of Y₄SiS₃.", "In its magnetic order, a distortion strains the crystal by up to 0.6%, which is averaged out in the structure that is given."]}, "run_times": {"relaxation_and_ground_state": ["r²SCAN single point, 11 runs (spin-polarised): from 31 s (8 atoms, 75 k-points) to 2.3 min (16 atoms, 100 k-points, light settings) on 4 vCPUs (Intel Xeon), summing to 12 min.", "r²SCAN single point, 7 runs (16 atoms, spin-polarised): from 26 s (100 k-points, light settings) to 2.0 min (108 k-points, light settings) on 16 vCPUs, summing to 6.5 min.", "r²SCAN relaxation, 2 runs (spin-polarised, 4 steps): 59 s (8 atoms, 200 k-points) and 2.1 min (16 atoms, 128 k-points) on 16 vCPUs (Intel Xeon).", "r²SCAN single point with band energies (16 atoms, 216 k-points, bands at 166 k-points, spin-polarised): 2.0 min on 16 vCPUs (Intel Xeon).", "r²SCAN single point with density of states (16 atoms, 48 k-points, 384-point k-mesh for the density of states, spin-polarised): 47 s on 16 vCPUs (Intel Xeon).", "r²SCAN+SOC single point with density of states (16 atoms, 48 k-points, 384-point k-mesh for the density of states): 20 min on 16 vCPUs (Intel Xeon).", "Together these used 9.5 vCPU-hours."]}}